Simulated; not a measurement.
{"formula": "CuGaSe2", "space_group": "I-42d", "property": "relaxed structure and ground state", "method": {"name": "revPBE", "program": "dft", "in_general": "The crystal is relaxed with density functional theory in a plane-wave PAW code, using revPBE, a GGA functional, with spin. DFT starts from a learned potential's guess (PET-MAD or PET-OMat) where that lies near the starting structure, and from the starting structure too where the guess goes far. A few collinear magnetic orders are tried wherever a moment survives, and the relaxation keeps the starting symmetry unless such an order lowers it. All this is at 0 K, for perfectly ordered crystals, without zero-point energy, spin–orbit coupling, a Hubbard U or long-range dispersion forces."}, "structure": {"cell": {"a": 5.725, "c": 11.355}, "sites": [["Cu", "4a", 0, 0, 0], ["Ga", "4b", 0, 0, 0.5], ["Se", "8d", 0.245, 0.25, 0.125]], "relaxed_in": "revPBE", "starting_structure": "a measured one from the Crystallography Open Database", "before_relaxation": {"space_group": "I-42d", "cell": {"a": 5.619, "c": 11.026}, "sites": [["Cu", "4a", 0, 0, 0], ["Ga", "4b", 0, 0, 0.5], ["Se", "8d", 0.2506, 0.25, 0.125]]}}, "values": {"volume_Å3_per_atom": 23.26, "density_g_per_cm3": 5.2, "formation_energy_eV_per_atom": -0.448, "band_gap_eV": 0.0, "magnetic_order": "none"}, "measured": ["Measured at 293 K: a = 5.619 Å and c = 11.026 Å (Souilah et al., Journal of Solid State Chemistry, 2010; COD 1563485). The relaxed volume is 6.9% larger. In the measured cell, the relaxed fractional coordinates put every atom within 0.04 Å of its measured place."], "notes_on_the_results": {"notes": ["Relaxed CuGaSe₂: space group I-42d, 8 atoms in the primitive cell, 23.26 Å³ per atom, 5.20 g/cm³", "Neighbours: Cu has 4 Se at 2.46 Å [CuSe₄ tetrahedron]. Ga has 4 Se at 2.49 Å [GaSe₄ tetrahedron]. Se has 2 Cu at 2.46 Å and 2 Ga at 2.49 Å.", "Formation energy: −0.448 eV per atom, from fcc Cu (space group Fm-3m), α-Ga (space group Cmce) and trigonal Se (space group P3_121).", "Magnetism: no moments. No lower state came from starting with parallel spins.", "Band gap (revPBE): none, or under 0.05 eV, as the valence and conduction bands touch or nearly do. They are at most 0.01 eV apart, and the search goes no further. The density of states at the Fermi level, averaged over about 0.1 eV, is under 0.02 per eV per atom."]}, "run_times": {"this_calculation": ["revPBE single point, 5 runs (8 atoms): from 11 s (75 k-points, spin-polarised) to 27 s (200 k-points, spin-polarised, light settings) on 4 vCPUs (Intel Xeon), summing to 80 s.", "revPBE relaxation, 2 runs (8 atoms): 22 s (200 k-points, 2 steps) and 69 s (5×5×5 k-mesh, 5 steps) on 4 vCPUs (Intel Xeon).", "revPBE single point with band energies, 3 runs (8 atoms, 245 k-points): from 10 s (bands at 11 k-points) to 27 s (bands at 105 k-points) on 4 vCPUs (Intel Xeon), summing to 47 s.", "revPBE single point with band energies (8 atoms, 245 k-points, bands at 392 k-points): 41 s on 16 vCPUs (Intel Xeon).", "Together these used 25 vCPU-minutes."]}}